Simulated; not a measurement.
{"reaction": "MoCl4(PMe3)2 → MoCl4(PMe3) + PMe3", "what": "Loss of PMe3 from tetrachlorobis(trimethylphosphine)molybdenum as a neutral molecule, in the gas", "ligands": {"PMe3": "trimethylphosphine"}, "about": "Each species is calculated as one uncharged molecule in vacuum, in its lowest form found, whatever its form in a real solid, liquid or vapour. Molecules are chosen to fill series, and some have never been made.", "series": ["Loss of L from MoCl4L2 as a neutral molecule, in the gas"], "method": {"program": "The DFT code, in Gaussian basis sets, with all electrons and scalar relativity (X2C).", "structures": "Shapes, conformers and spins were searched with the learned potential OrbMol-v2. The lowest few of each spin were then relaxed in PBE0-D3(BJ), which also gave the harmonic vibrations. That used x2c-TZVPPall on C and H, and the energies' basis on other atoms.", "energies": "Single points on those structures, each with a search for lower electronic states, in x2c-TZVPPall (quadruple zeta from K on) with added diffuse functions, and with no counterpoise correction. Open shells are unrestricted, and so is a singlet where that lowers it. Each species has the spin that is lowest in ωB97M-V, which is the main method. ωB97M(2) is a double hybrid. Its second-order term can fail badly for a partly filled d shell, above all in the first row.", "thermal_terms": "An ideal gas at 1 bar, of rigid rotors with PBE0-D3(BJ)'s unscaled harmonic vibrations. The entropy of modes under about 100 cm⁻¹ is damped by Grimme's formula. Only one conformer counts, so entropies and free energies of floppy molecules are rough. All the methods share these terms, and the spin–orbit shift.", "charges_and_bond_orders": "Intrinsic charges and spin populations come from the DFT code's own form of intrinsic atomic orbitals, and bond orders are Wiberg–Mayer indices in similar orbitals.", "spin_orbit_coupling": "Its shift is that of self-consistent two-component PBE0, in a triple-zeta basis with spin–orbit core potentials on heavy atoms. A light degenerate radical has its first-order lowering instead, and a free F, Cl or Br atom has its hydride's shift plus that lowering (an atom's from the DFT code's built-in PBE atom)."}, "check_against_measurements": "On 25 measured binding enthalpies of neutral ligands (mostly CO on transition metals, and amines and ethers on group 13), ωB97M-V is off by a mean of 13 kJ/mol (12%), and misses the marks that were set beforehand. Its changes between like molecules are 52% off, and 23 of the 27 clear ones have the right sign. The other methods' mean errors are PBE0-D3(BJ) 14% (a miss), r²SCAN-D4 17% (a miss), ωB97M(2) 27% (a miss), CCSD(T) 9.9% on 18. CCSD(T)'s leaves out 2 cases with a free Cu atom or opposed spins, withheld by a rule made after this check showed that such values can be far off.", "check_of_the_search": "Of 139 random reactions that were searched again, with 2.5 times the effort and other random starts, 0 of 263 species and 2 of 32 saddles came out over 4 kJ/mol lower. The largest fall in a barrier was 41 kJ/mol (13%). The reaction enthalpies moved by a mean of 0.1 kJ/mol (0.04%). That leaves out 1 whose repeat hadn't ended.", "products_less_reactants": {"enthalpy_at_298_K_kJ_per_mol": {"ωB97M-V": 128.7, "PBE0-D3(BJ)": 134.6, "r²SCAN-D4": 124.9, "ωB97M(2)": 132.5}, "agreement": "The 4 values agree on its sign. They span 10 kJ/mol, or 8% of ωB97M-V's.", "its_parts_kJ_per_mol": {"ωB97M-V electronic energy": 135.6, "spin–orbit shift": 0.1, "PBE0-D3(BJ) zero-point energy": -5.4, "heating to 298 K": -1.6}, "PBE0-D3(BJ)_entropy_at_298_K_J_per_mol_K": 157, "ωB97M-V_Gibbs_energy_at_1_bar_kJ_per_mol": {"298 K": 82, "500 K": 48, "700 K": 16}, "D3(BJ)_dispersion's_part_of_PBE0's_value_kJ_per_mol": 35.6}, "the_broken_bond_in_PBE0-D3(BJ)": {"ligand": "PMe3", "distances_Å": {"Mo–P": 2.543}, "bond_order": 0.48, "relaxed_force_constant_N_per_m": 119, "ligand's_intrinsic_charge_e": 0.36, "ligand's_Bader_charge_e": 0.27, "electronic_energy_to_part_the_unrelaxed_fragments_kJ_per_mol": 200, "their_relaxation_afterwards_kJ_per_mol": {"the rest": -47, "the ligand": -12}}, "ceilings_on_the_rate": {"method": "A rough ceiling, as no path was searched: the equilibrium constant, times the rate at which the two products would rejoin if every collision of hard spheres 5 Å across did so, and at most kT/h. A barrier to rejoining, a change of spin or the need to line up makes the real rate lower, perhaps by powers of ten. It's the forward rate alone, in the high-pressure limit, so a small molecule at a reactor's pressure can be far slower, and a surface far faster. The rates aren't checked against measurements, and an error of 10 kJ/mol changes one 8-fold at 300 °C. The methods share their entropies, whose error can be tenfold too, and isn't in the spread.", "200 °C": {"log10_of_the_rate_per_s": {"ωB97M-V": 3.9, "PBE0-D3(BJ)": 3.2, "r²SCAN-D4": 4.3, "ωB97M(2)": 3.4}, "spread_across_methods_in_powers_of_ten": 1.1, "in_ωB97M-V": {"set_by": "the products' parting", "ΔH_kJ_per_mol": 126, "log10_of_the_prefactor_of_exp(−ΔH/RT)_per_s": 17.8}}, "300 °C": {"log10_of_the_rate_per_s": {"ωB97M-V": 6.3, "PBE0-D3(BJ)": 5.8, "r²SCAN-D4": 6.7, "ωB97M(2)": 6.0}, "spread_across_methods_in_powers_of_ten": 0.9, "in_ωB97M-V": {"set_by": "the products' parting", "ΔH_kJ_per_mol": 124, "log10_of_the_prefactor_of_exp(−ΔH/RT)_per_s": 17.7}}, "400 °C": {"log10_of_the_rate_per_s": {"ωB97M-V": 8.0, "PBE0-D3(BJ)": 7.6, "r²SCAN-D4": 8.3, "ωB97M(2)": 7.7}, "spread_across_methods_in_powers_of_ten": 0.7, "in_ωB97M-V": {"set_by": "the products' parting", "ΔH_kJ_per_mol": 123, "log10_of_the_prefactor_of_exp(−ΔH/RT)_per_s": 17.6}}}, "species": [{"species": "MoCl4(PMe3)2", "name": "tetrachlorobis(trimethylphosphine)molybdenum", "formula": "C6H18Cl4MoP2", "spin": "triplet", "⟨S²⟩_in_ωB97M-V": 2.013, "spins_tried": ["singlet", "triplet"], "electronic_energies_of_other_low_spins_over_this_one_kJ_per_mol": {"broken-symmetry singlet (a mixture of spins, with ⟨S²⟩ = 1.00 in ωB97M-V)": {"ωB97M-V": 39.9, "PBE0-D3(BJ)": 40.0, "r²SCAN-D4": 45.9, "ωB97M(2)": 38.6}}, "starts_relaxed": {"by the learned potential": 66, "by DFT, until clearly higher": 5}, "in_PBE0-D3(BJ)": {"bonds_to_the_centre": [{"ligand": "Cl", "count": 2, "distances_Å": {"Mo–Cl": 2.336}, "bond_order": 0.78, "relaxed_force_constant_N_per_m": 168, "ligand's_intrinsic_charge_e": -0.42}, {"ligand": "Cl", "count": 2, "distances_Å": {"Mo–Cl": 2.349}, "bond_order": 0.75, "relaxed_force_constant_N_per_m": 159, "ligand's_intrinsic_charge_e": -0.43}, {"ligand": "PMe3", "count": 2, "distances_Å": {"Mo–P": 2.542}, "bond_order": 0.48, "relaxed_force_constant_N_per_m": 119, "ligand's_intrinsic_charge_e": 0.36}], "angles_degrees": {"Cl–Mo–Cl": [90, 179], "Cl–Mo–P": [87, 90, 91, 92], "P–Mo–P": [176]}, "centre's_charge_e": {"intrinsic": 0.98, "Bader": 1.78}, "centre's_intrinsic_spin_population": 1.82, "dipole_moment_D": 0.33, "highest_filled_level_eV": -6.43, "orbital_gap_eV": 2.91, "zero_point_energy_kJ_per_mol": 616.1, "entropy_at_298_K_J_per_mol_K": 678, "strongest_harmonic_infrared_bands_[cm⁻¹,km/mol]": [[349, 174], [352, 109], [971, 400], [1311, 72], [3058, 55]], "atoms_Å": "Mo 0.000 0.000 0.000; Cl 1.780 0.492 -1.429; Cl -0.975 -1.331 -1.672; Cl -1.759 -0.525 1.462; Cl 0.952 1.366 1.639; C 0.223 -3.560 0.802; P 1.193 -2.036 0.946; C 2.784 -2.433 0.174; C 1.556 -1.903 2.716; H 0.037 -3.767 -0.252; H -0.738 -3.411 1.295; H 0.749 -4.400 1.259; H 3.227 -3.322 0.628; H 2.630 -2.600 -0.892; H 3.457 -1.584 0.288; H 2.228 -1.062 2.880; H 0.626 -1.703 3.249; H 2.009 -2.823 3.091; C -3.131 1.620 -0.974; P -1.345 1.930 -0.964; C -0.946 2.295 -2.694; C -1.160 3.515 -0.104; H -3.666 2.450 -1.439; H -3.475 1.481 0.050; H -3.322 0.700 -1.526; H -1.080 1.386 -3.282; H 0.100 2.593 -2.764; H -1.588 3.087 -3.083; H -1.456 3.391 0.937; H -1.770 4.288 -0.574; H -0.110 3.809 -0.122"}}, {"species": "MoCl4(PMe3)", "name": "tetrachloro(trimethylphosphine)molybdenum", "formula": "C3H9Cl4MoP", "spin": "triplet", "⟨S²⟩_in_ωB97M-V": 2.012, "spins_tried": ["singlet", "triplet"], "electronic_energies_of_other_low_spins_over_this_one_kJ_per_mol": {"broken-symmetry singlet (a mixture of spins, with ⟨S²⟩ = 1.00 in ωB97M-V)": {"ωB97M-V": 32.3, "PBE0-D3(BJ)": 33.8, "r²SCAN-D4": 36.7, "ωB97M(2)": 31.4}}, "starts_relaxed": {"by the learned potential": 46, "by DFT, until clearly higher": 3}, "in_PBE0-D3(BJ)": {"bonds_to_the_centre": [{"ligand": "Cl", "count": 3, "distances_Å": {"Mo–Cl": 2.267}, "bond_order": 0.93, "relaxed_force_constant_N_per_m": 229, "ligand's_intrinsic_charge_e": -0.33}, {"ligand": "Cl", "count": 1, "distances_Å": {"Mo–Cl": 2.315}, "bond_order": 0.76, "relaxed_force_constant_N_per_m": 200, "ligand's_intrinsic_charge_e": -0.43}, {"ligand": "PMe3", "count": 1, "distances_Å": {"Mo–P": 2.539}, "bond_order": 0.51, "relaxed_force_constant_N_per_m": 120, "ligand's_intrinsic_charge_e": 0.36}], "angles_degrees": {"Cl–Mo–Cl": [97, 119], "Cl–Mo–P": [83, 180]}, "centre's_charge_e": {"intrinsic": 1.05, "Bader": 1.81}, "centre's_intrinsic_spin_population": 1.78, "dipole_moment_D": 7.48, "highest_filled_level_eV": -6.74, "orbital_gap_eV": 3.61, "zero_point_energy_kJ_per_mol": 315.2, "entropy_at_298_K_J_per_mol_K": 521, "strongest_harmonic_infrared_bands_[cm⁻¹,km/mol]": [[358, 59], [371, 66], [414, 152], [966, 47], [976, 131]], "atoms_Å": "Mo 0.000 0.000 0.000; Cl -1.068 1.632 -1.155; Cl 2.250 0.137 0.240; Cl -0.001 -1.582 -1.690; Cl -1.180 -1.214 1.508; C 0.787 1.169 3.387; P 0.003 1.735 1.854; C 0.876 3.265 1.428; C -1.653 2.275 2.356; H 0.763 1.951 4.148; H 1.820 0.895 3.178; H 0.259 0.288 3.752; H 1.912 3.027 1.188; H 0.408 3.708 0.549; H 0.845 3.974 2.256; H -1.596 3.016 3.154; H -2.163 2.705 1.494; H -2.220 1.410 2.700"}}, {"species": "PMe3", "name": "trimethylphosphine", "formula": "C3H9P", "smiles": "CP(C)C", "spin": "singlet"}], "run_times": ["search over shapes, conformers and spins, with the learned potential OrbMol-v2, 3 runs (13 to 31 atoms): 17 to 608 s each on 4 vCPUs (AMD EPYC).", "PBE0-D3(BJ) relaxations and vibrations, in the DFT code (31 atoms): 3,171 s on 16 vCPUs (AMD EPYC).", "single points in four functionals, with PBE0's charges and bond orders, in the DFT code, 2 runs (31 atoms): 320 to 457 s each on 16 vCPUs (AMD EPYC).", "PBE0-D3(BJ) relaxations and vibrations, in the DFT code (18 atoms): 2,852 s on 8 vCPUs (AMD EPYC).", "single points in four functionals, with PBE0's charges and bond orders, in the DFT code, 2 runs (18 atoms): 358 to 878 s each on 8 vCPUs (AMD EPYC).", "PBE0-D3(BJ) relaxations and vibrations, in the DFT code (13 atoms): 23 s on 4 vCPUs (AMD EPYC).", "single points in four functionals, with PBE0's charges and bond orders, in the DFT code (13 atoms): 56 s on 4 vCPUs (AMD EPYC).", "PBE0 single points without and with spin–orbit coupling, in the DFT code (31 atoms): 271 s on 16 vCPUs (AMD EPYC).", "PBE0 single points without and with spin–orbit coupling, in the DFT code (18 atoms): 236 s on 8 vCPUs (Intel Xeon).", "PBE0 single points without and with spin–orbit coupling, in the DFT code (13 atoms): 5 s on 4 vCPUs (AMD EPYC).", "PBE0-D3(BJ) single points of the two unrelaxed fragments, in the DFT code (18 atoms): 25 s on 8 vCPUs (AMD EPYC)."]}